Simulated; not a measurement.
{"formula": "MnPtAsO6", "space_group": "C2/c", "property": "lattice thermal conductivity", "of": {"temperature_K": 300}, "method": {"name": "the phonons' Boltzmann equation with three-phonon, four-phonon and isotope scattering but none by electrons or spins, and wave-like tunnelling between branches, on forces from r²SCAN+U", "program": "The DFT code, phono3py 4.13 and FourPhonon 1.3, with our own scripts for the force constants", "known_error": "In our test of r²SCAN near 300 K on 44 crystals that are bonded in three dimensions, it lay typically 13% above single crystals' measured values and 50% above polycrystals', and one in ten was off by a factor of 2. None of those was a metal or a magnet, or held hydrogen."}, "notes": ["The conductivity is a mean over directions, for the perfect lattice as it is at 0 K, whether or not that survives to this temperature.", "The force constants were fitted to the forces in 78 randomly displaced supercells, without the long-range forces of Born charges, which need a gap.", "The forces are those of the ferromagnetic state that was calculated, at 0 K. Heat that the spins carry is left out, and so is their scattering of phonons. That scattering would lower the lattice's part, above all where the spins are disordered.", "The strongest bonds set the cubic forces' share, which says little of a loosely held atom.", "The carriers' medians are weighted by the heat that each mode carries, and that of the free path needn't be the product of the other two. These medians follow whichever modes still carry the heat, so more scattering can raise them.", "The carriers' speed along a direction is only its part that way, and the figures that name no direction are of the mean.", "Branches are counted from the lowest at each wavevector.", "The phonons' mesh has 350 wavevectors, and a listed mode's share of the heat is that of all its equivalent wavevectors together. The modes nearest Γ also stand for the longer waves that the mesh misses, so their shares, and those of the lowest frequencies, depend on the mesh.", "Tunnelling between branches is in the conductivity, and is left out of the shares of the heat and of the medians.", "The crystal is taken as perfectly ordered, and any mixing of its elements on one kind of site, as in a solid solution, would usually lower the conductivity, and greatly if their masses differ widely.", "The heat capacity and the diffusivity too are the vibrations' alone.", "The supercells' electrons are smeared by 0.2 eV, which weakens any anomaly that comes from the Fermi surface.", "Wavevectors q are in the reciprocal axes of the conventional cell.", "The values leave out spin–orbit coupling.", "The remaining notes are on the crystal's structure and ground state.", "r²SCAN+U can choose the wrong magnetic order, or give one to a crystal that really has none.", "With a U, an order of the d orbitals can distort a crystal far more than it really does."], "caution": "Some of these results are doubtful; see the notes after them.", "structure": {"cell": {"a": 5.048, "b": 8.452, "c": 8.714, "beta": 93.64}, "sites": [["Mn", "4a", 0, 0, 0], ["Pt", "4e", 0, 0.3307, 0.25], ["As", "4e", 0, 0.6634, 0.25], ["O", "8f", 0.139, 0.49, 0.6341], ["O", "8f", 0.1492, 0.1805, 0.6327], ["O", "8f", 0.1826, 0.1673, 0.1284]], "relaxed_in": "r²SCAN+U (U = 1.7 eV on Mn)", "starting_structure": "a calculated one from the Alexandria database"}, "values": {"conductivity_W_per_m_K": 13, "conductivity_by_axis_W_per_m_K": {"a": 17, "b": 16, "c": 5.5}, "isotopically_pure_conductivity_W_per_m_K": 13, "conductivity_in_100_nm_grains_W_per_m_K": 7.7, "conductivity_by_axis_within_one_100_nm_grain_W_per_m_K": {"a": 10, "b": 9.5, "c": 3.6}, "frequency_below_which_heat_is_carried_in_100_nm_grains_cm-1": {"50%": 97, "90%": 230}, "percent_of_heat_by_the_lowest_three_branches_in_100_nm_grains": 55, "lattice_thermal_diffusivity_mm2_per_s": 4.5, "isochoric_heat_capacity_MJ_per_m3_K": 2.88, "heat_carriers": {"median_free_path_nm": 51, "median_speed_km_per_s": 3.3, "median_lifetime_ps": 14, "percent_of_heat_capacity_that_carries_half_the_heat": 1.1}, "heat_carriers_along_the_best_direction": {"median_speed_km_per_s": 2.9, "median_lifetime_ps": 14, "percent_of_heat_capacity_that_carries_half_the_heat": 0.66}, "heat_carriers_along_the_worst_direction": {"median_speed_km_per_s": 1.8, "median_lifetime_ps": 15, "percent_of_heat_capacity_that_carries_half_the_heat": 0.53}, "frequency_below_which_heat_is_carried_cm-1": {"50%": 79, "90%": 166}, "percent_of_heat_by_frequency_cm-1": {"0 to 50": 24, "50 to 100": 43, "100 to 150": 22, "150 to 200": 4, "200 to 250": 3, "250 to 300": 2, "over 300": 3}, "percent_of_heat_by_branch": {"1": 17, "2": 29, "3": 21, "4": 6, "5": 10, "6": 6, "7 to 54": 10}, "modes_that_carry_the_most_heat": [{"branch": 3, "at": "q = (0, 1/5, 0)", "equivalent_wavevectors": 2, "frequency_cm-1": 54, "speed_km_per_s": 6.7, "lifetime_ps": 50, "percent_of_heat": 3.9}, {"branch": 2, "at": "q = (0, 1/5, 0)", "equivalent_wavevectors": 2, "frequency_cm-1": 31, "speed_km_per_s": 3.8, "lifetime_ps": 150, "percent_of_heat": 3.9}, {"branch": 3, "at": "q = (1/7, 0, 0)", "equivalent_wavevectors": 2, "frequency_cm-1": 63, "speed_km_per_s": 6.5, "lifetime_ps": 36, "percent_of_heat": 3.4}, {"branch": 2, "at": "q = (1/7, 0, 0)", "equivalent_wavevectors": 2, "frequency_cm-1": 35, "speed_km_per_s": 3.8, "lifetime_ps": 100, "percent_of_heat": 3.2}, {"branch": 2, "at": "q = (1/7, 1/5, 0)", "equivalent_wavevectors": 4, "frequency_cm-1": 49, "speed_km_per_s": 3.9, "lifetime_ps": 54, "percent_of_heat": 2.7}, {"branch": 3, "at": "q = (1/7, 1/5, 0)", "equivalent_wavevectors": 4, "frequency_cm-1": 81, "speed_km_per_s": 6.1, "lifetime_ps": 19, "percent_of_heat": 2.4}, {"branch": 1, "at": "q = (0, 1/5, 1/5)", "equivalent_wavevectors": 4, "frequency_cm-1": 35, "speed_km_per_s": 3.3, "lifetime_ps": 57, "percent_of_heat": 1.9}, {"branch": 3, "at": "q = (0, 0, 1/5)", "equivalent_wavevectors": 2, "frequency_cm-1": 37, "speed_km_per_s": 4.9, "lifetime_ps": 45, "percent_of_heat": 1.8}], "heat_capacity_weighted_anharmonic_linewidth_percent_of_frequency": 1.0, "cubic_forces_at_classical_thermal_displacements_percent_of_harmonic": 13, "four_phonon_percent_of_heat_carrying_phonons_scattering": 2, "tunnelling_percent_of_conductivity": 2}, "ground_state": {"method": "r²SCAN+U", "program": "dft", "energy_above_hull_meV_per_atom": 50, "magnetic_order": "ferromagnetic", "kind_of_order_is_decided_in_this_method": false}, "notes_on_the_results": {"notes": ["In r²SCAN+U the crystal has no gap, or one of under 0.1 eV. Heat that electrons carry, which is most of a good metal's, is left out, and so is their scattering of phonons. In our test, InAs, InSb and black phosphorus, whose calculated gaps are under 0.1 eV, came within 13% of their measured conductivities. Cu, TiC and θ-TaN came within 15% of the lattice's part in published calculations that have that scattering, but W was 4 times as high. Al was about 2 to 3.5 times as high as published even without it. TiN, HfN, TaC and NbC, which were checked for their high values, were 4 to 9 times as high as published lattice parts.", "The conductivity would be 2% higher without four-phonon scattering, and 1% lower in the relaxation-time approximation.", "Our own correction for the longest sound waves, which phono3py's mesh samples poorly, gives 15% of the conductivity.", "The grains' walls are taken to scatter every phonon. The conductivity in grains includes 0.29 W/(m K) of tunnelling, which was calculated again with the walls' scattering added to the modes' widths. The values by axis within one grain include tunnelling.", "By the fitted force constants, the lowest optical mode at Γ is 82 cm⁻¹, moving the atoms mostly along b, with 59% of its kinetic energy on Pt, 23% on O and 17% on As; and the lowest mode of the waves that double the cell, at q = (0, 0, 1/2), is 44 cm⁻¹, with 49% of its kinetic energy on Pt, 23% on O and 19% on As. A mode can be low because its atoms are heavy, so these shares needn't show which atom is held most loosely.", "A separate calculation of its harmonic spectrum, by frozen waves, found no imaginary mode at its own wavevectors.", "The remaining notes are on the crystal's structure and ground state.", "The crystal's relaxation began in space group P-31c with 18 atoms in the primitive cell, and didn't keep that symmetry.", "The gap depends on the magnetic order: on the k-points of the final runs in r²SCAN+U, an order with opposed spins at +10.1 meV per Mn has a gap of about 0.3 eV, where the given order has none.", "The crystal comes out as a metal with its U, which suits insulators: a U favours moments, and an order of charges or orbitals that would open a gap can be missed."]}, "run_times": {"this_property": ["Drawing of randomly displaced supercells: 2 s on 4 vCPUs (AMD EPYC).", "r²SCAN+U single point, 82 runs (spin-polarised): from 41 s (54 atoms, 3×3×3 k-mesh) to 5.9 min (90 atoms, 48 k-points) on 16 vCPUs (AMD EPYC), summing to 2.3 h.", "phono3py and FourPhonon, phonon Boltzmann transport with three-phonon scattering and randomly sampled four-phonon processes, after a fit of force constants to given forces (18 atoms, 350 three-phonon q-points): 3.5 min on 16 vCPUs (Intel Xeon).", "Together these used 37 vCPU-hours."]}}